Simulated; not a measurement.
{"formula": "Na2MgI2Br2", "space_group": "Cmmm", "property": "refractive index and optical absorption", "method": {"name": "r²SCAN+rVV10 by independent particles, moved to HSE06's gap, without excitons, local fields, phonons or spin–orbit coupling", "program": "dft", "known_error": "In our tests on 54 crystals with direct gaps over 1.2 eV, it missed the refractive index measured below the gap by 3% on average, while Abbe numbers were about a quarter too high, and absorption near the edge was often only half the measured."}, "notes": ["If p, d or f levels of I form a band edge, spin–orbit coupling mixes them, which can brighten a weak or forbidden transition, though not one that parity forbids, and can shrink the spread between polarisations.", "The onsets rest on HSE06's gap, which is too narrow in such halides, and leave out excitons, which lower a real edge and so take back part of that error. In our tests on five, that gap lay from 1.5 eV under the measured edge of absorption to 0.3 above it.", "Coordinates of k are in the reciprocal axes of the conventional cell.", "The remaining notes are on the crystal's structure and ground state.", "The gap of a halide in r²SCAN+rVV10 is typically 25 to 35% too narrow, by our tests.", "With spin–orbit coupling a gap in r²SCAN+rVV10 is usually too narrow, so it needn't be nearer the real one than the gap without."], "caution": "Some of these results are doubtful; see the notes after them.", "structure": {"cell": {"a": 8.278, "b": 12.478, "c": 4.144}, "sites": [["Na", "4e", 0.25, 0.25, 0], ["Mg", "2c", 0.5, 0, 0.5], ["I", "4g", 0.2501, 0, 0], ["Br", "4j", 0, 0.2821, 0.5]], "relaxed_in": "r²SCAN+rVV10", "starting_structure": "a calculated one, made by putting other elements into a structure from the Materials Project or the Crystallography Open Database and relaxing it with the learned potential PET-OMat"}, "values": {"refractive_index_at_long_wavelengths": 1.84, "electronic_permittivity": 3.37, "refractive_index_at_589_nm": 1.88, "refractive_index_at_589_nm_by_polarisation": {"along a": 1.88, "along b": 1.86, "along c": 1.89}, "birefringence_at_long_wavelengths": 0.025, "birefringence_at_589_nm": 0.03, "abbe_number": 29, "onset_of_direct_absorption_at_1_per_μm_eV": 5.0, "onset_above_band_gap_eV": 0.24, "onset_of_direct_absorption_at_10_per_μm_eV": 5.72, "direct_absorption_at_589_nm_per_μm": 0, "efficiency_of_an_ideal_solar_cell_0.5_μm_thick_by_direct_absorption_percent": 0.0}, "ground_state": {"method": "r²SCAN+rVV10", "program": "dft", "energy_above_hull_meV_per_atom": 24, "magnetic_order": "none"}, "notes_on_the_results": {"notes": ["Every transition is moved up by 0.45 eV, which makes the least direct gap 4.77 eV, as in HSE06. That is also its band gap.", "The transition across r²SCAN+rVV10's least direct gap, at the zone-boundary point k = (0, 1, 0.5), is forbidden or nearly so: its Kane energy 2|p|²/m is under 0.01 eV. The first transition at that point whose mean Kane energy is 1 eV or more lies 1.33 eV higher.", "Some polarisation reaches 1 per μm at 4.98 eV, and at 5.28 eV all of them do, a spread of 0.30 eV. By axis, it is first reached at 4.98 eV along a, 5.28 eV along b and 5.00 eV along c.", "Up to 12 eV, the mean ε₂, smoothed by 0.1 eV, has a peak of 7.0 at 8.4 eV.", "Spin–orbit coupling, which is left out, narrows the least direct gap by 0.20 eV, and may move the onsets by as much."]}, "run_times": {"this_property": ["HSE06 single point with band energies (7 atoms, 45 k-points, bands at 4 k-points): 7 s on 16 vCPUs (AMD EPYC).", "r²SCAN+rVV10 single point with independent-particle optics (7 atoms, 105 k-points, 76 bands, k·p interpolation between the k-points): 47 s on 4 vCPUs (Intel Xeon).", "r²SCAN+rVV10 single point with independent-particle optics (7 atoms, 105 k-points, 1 k-point for the optics, 19 empty bands): 22 s on 4 vCPUs (Intel Xeon).", "Together these used 6.5 vCPU-minutes."]}}